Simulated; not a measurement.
{"formula": "ScRh4ZnAl2", "space_group": "P4/mmm", "property": "plasma frequency and Fermi velocity", "method": {"name": "r²SCAN", "program": "The DFT code and BoltzTraP2 26.3.1", "known_error": "In our tests on 28 metals, its plasma frequencies missed the measured ones by 13% in the median and were mostly too high, most of all in the magnets Fe and FeSn, at 1.7 and 2.6 times the measured."}, "notes": ["BoltzTraP2 interpolated the bands from 180 irreducible k-points. The sums over the Fermi surface are at 300 K, without spin–orbit coupling. The plasma frequency is Drude's, unscreened. All electrons are taken to have one mean free path λ, which isn't calculated. Correlations that make electrons heavier are left out."], "structure": {"cell": {"a": 4.284, "c": 6.088}, "sites": [["Sc", "1a", 0, 0, 0], ["Rh", "4i", 0, 0.5, 0.2585], ["Zn", "1d", 0.5, 0.5, 0.5], ["Al", "1b", 0, 0, 0.5], ["Al", "1c", 0.5, 0.5, 0]], "relaxed_in": "r²SCAN", "starting_structure": "a calculated one from the Open Quantum Materials Database"}, "values": {"plasma_frequency_eV": 4.02, "rms_fermi_velocity_1e5_m_per_s": 6.75, "resistivity_times_mean_free_path_1e-16_ohm_m2": 23.4, "lowest_plasma_frequency_eV": 3.98, "highest_plasma_frequency_eV": 4.09, "resistivity_times_mean_free_path_along_best_axis_1e-16_ohm_m2": 21.9, "resistivity_times_mean_free_path_along_worst_axis_1e-16_ohm_m2": 24.2}, "ground_state": {"method": "r²SCAN", "program": "dft", "energy_above_hull_meV_per_atom": 0, "magnetic_order": "none"}, "notes_on_the_results": {"notes": ["The plasma frequency is 3.98 eV in the ab plane and 4.09 along c, with a root mean square of 4.02. On their own k-mesh, these sums have 0.19 states per eV and atom at the Fermi level.", "The resistivity times λ is 24.2 × 10⁻¹⁶ Ω m² in the ab plane and 21.9 along c, with a harmonic mean of 23.4."]}, "run_times": {"this_property": ["r²SCAN single point with band energies, 2 runs (8 atoms, 392 k-points): 11 s (bands at 75 k-points) and 12 s (bands at 180 k-points) on 4 vCPUs (AMD EPYC).", "r²SCAN single point with band energies (8 atoms, 392 k-points, bands at 320 k-points): 9 s on 16 vCPUs (AMD EPYC).", "BoltzTraP2, band interpolation and Boltzmann transport, 2 runs (8 atoms): 8 s (6 bands, 75 irreducible k-points) and 9 s (7 bands, 180 irreducible k-points) on 4 vCPUs (AMD EPYC).", "Together these used 5.1 vCPU-minutes."]}}